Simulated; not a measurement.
{"formula": "K2ThSeS2", "space_group": "C2/m", "property": "point defect", "of": {"defect": "N on S's site"}, "method": {"name": "HSE06 supercell at one k-point, with the atoms held where r²SCAN+rVV10 left them after a search in PBEsol, and corrected for its size", "program": "VASP 6.6.1, with our DFT code for the band gap and the permittivities, and pydefect 0.10.1 for the correction"}, "notes": ["Charges from +3 to −1 were calculated, in a supercell of 48 atoms whose images lie 11.7 Å apart. There, at one mean-value k-point, away from Γ, VASP relaxed 18 defect structures with PBEsol, and then, with r²SCAN+rVV10, the best at each charge that the defect held. A relaxation stops, often at its first step in the second functional, once it is predicted to gain under 4 meV more in the first or 8 meV in the second, and that gain is counted. One that runs out of steps may have up to 50 meV left. The size correction (after Kumagai and Oba) uses a static permittivity of 7.9 to 12.6 by axis.", "Only the nearest neighbours are listed, so longer bonds may be left out.", "The remaining notes are on the crystal's structure and ground state.", "The gap in r²SCAN+rVV10 is typically 20 to 30% too narrow, by our tests."], "caution": "Some of these results are doubtful; see the notes after them.", "structure": {"cell": {"a": 7.461, "b": 12.997, "c": 7.827, "beta": 109.2}, "sites": [["K", "2a", 0, 0, 0], ["K", "2d", 0, 0.5, 0.5], ["K", "4g", 0, 0.3378, 0], ["Th", "4h", 0, 0.1721, 0.5], ["Se", "4i", 0.2124, 0, 0.7196], ["S", "8j", 0.2424, 0.1845, 0.291]], "relaxed_in": "r²SCAN+rVV10", "starting_structure": "a calculated one, made by putting other elements into a structure from the Materials Project or the Crystallography Open Database and relaxing it with the learned potential PET-OMat"}, "values": {"host_band_gap_eV": 3.66, "stable_charges": [2, 1, -1], "transition_levels": [{"charges": "+2/+1", "above_valence_band_eV": 0.67, "below_conduction_band_eV": 2.99}, {"charges": "+1/-1", "above_valence_band_eV": 1.38, "below_conduction_band_eV": 2.28}]}, "ground_state": {"method": "r²SCAN+rVV10", "program": "our DFT code", "energy_above_hull_meV_per_atom": 6, "magnetic_order": "none"}, "notes_on_the_results": {"notes": ["VASP then ran HSE06 on five of the defect's structures and on the perfect cell, with the atoms held. Those are the states that were stable in r²SCAN or might become so, and the hybrid hasn't tested any other charge. The valence-band top is the perfect cell's highest level, moved by r²SCAN's step from its k-point to the true top, and the gap of 3.7 eV is HSE06's by our DFT code. These values leave out spin–orbit coupling, which narrows the ground state's gap by 0.06 eV.", "As the Fermi level rises through the gap, the defect's charge goes from +2 to +1, then −1. (+2/+1) lies 0.67 eV above the valence-band top and 2.99 eV below the conduction-band bottom. (+1/−1) lies 1.38 eV above the valence-band top and 2.28 eV below the conduction-band bottom. It takes more than one electron at once (negative U), and there the charge 0 lies 0.61 eV higher.", "Counting from the valence-band top, the study from r²SCAN+rVV10's energies, in the same gap, has (+2/+1) at 0.62 eV; (+1/−1) at 1.20 eV.", "At a charge of −1, it has 2 Th at 2.18 Å and 2 K at 3.03 to 3.14 Å, where S had 2 Th at 2.79 to 2.81 Å and 3 K at 3.12 to 3.39 Å (of which 1 K is now 4.17 Å away), and lies 0.7 Å off the site. At a charge of +1, it has 1 S at 1.82 Å and 2 Th at 2.29 Å, where S had 2 Th at 2.79 to 2.81 Å and 3 K at 3.12 to 3.39 Å (of which 3 K are now 3.65 to 5.27 Å away), and lies 1.8 Å off the site. At a charge of +2, with one unpaired electron and 90% of the atoms' spin on one N and one S, it has 1 S at 1.68 Å and 2 Th at 2.44 Å, where S had 2 Th at 2.79 to 2.81 Å and 3 K at 3.12 to 3.39 Å (of which 3 K are now 3.73 to 5.30 Å away), and lies 1.9 Å off the site.", "At a charge of +2, HSE06 leaves a force of 0.7 eV/Å, net of any in the perfect cell, on an atom, so that state might gain up to some tenths of an eV by relaxing.", "Much of the conduction-band bottom lies on Th, whose 5f levels r²SCAN+rVV10 misplaces, so the defect's levels are less sure than usual.", "HSE06 often makes so wide a gap too narrow, by a few tenths of an eV or, in the widest, by over 2 eV, so levels may lie further from one edge or both than is given, and one just inside the true gap may be missed."], "on_the_method": {"known_error": "Only two deep acceptors' levels were checked, which were 0.06 and 0.13 eV deeper than measured."}}, "run_times": {"this_property": ["Our DFT code, r²SCAN single point, 2 runs (12 atoms): 9 s (3×3×3 k-mesh) and 28 s (108 k-points) on 4 vCPUs (Intel Xeon).", "Our DFT code, r²SCAN single point with band energies (12 atoms, 3×3×3 k-mesh, bands at 69 k-points): 14 s on 16 vCPUs (Intel Xeon).", "Our DFT code, r²SCAN single point with band energies, 2 runs (12 atoms): 16 s (3×3×3 k-mesh, bands at 10 k-points) and 23 s (4×4×4 k-mesh, bands at 4 k-points) on 4 vCPUs (Intel Xeon).", "Our DFT code, HSE06 single point with band energies (12 atoms, 20 k-points, bands at 1 k-point): 59 s on 16 vCPUs (Intel Xeon).", "Our DFT code, r²SCAN DFPT Γ-point phonons, permittivity and Born charges with their ground state (12 atoms, 3×3×3 k-mesh, further k-points of its own for the field's response): 19 s on 16 vCPUs (AMD EPYC).", "pydefect, finite-size charge corrections, 28 runs: 2 to 4 s each on 4 vCPUs, summing to 64 s.", "Its runs, timed or not, include those on the perfect crystal, and the semilocal search for the defect's structures."]}}